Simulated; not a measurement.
{"formula": "LaZn2Sn2", "space_group": "Cmcm", "property": "Mössbauer parameters", "of": {"nucleus": "119Sn"}, "method": {"name": "r²SCAN", "program": "dft", "known_error": "In our tests its isomer shifts missed 27 measured ones by 0.12 mm/s on average, and its splittings were typically a quarter off, and too large for tin(II)."}, "notes": ["The parameters are for atoms at rest. Velocities are for the γ ray of 23.87 keV. The splitting has the sign of eQVzz, for the excited level's tabulated quadrupole moment Q of −132 mb (Stone, IAEA, INDC(NDS)-0833, 2021). A site's number counts its element's sites in the structure's order.", "The isomer shift is against CaSnO₃ or SnO₂, from the density at the nucleus by a straight line that is fitted to the measured shifts of 27 sites. How well it ranks similar crystals hasn't been tested.", "Spin–orbit coupling is left out, which can move the gradients at and beside Sn. In our tests it moved some heavy elements' by next to nothing, and Bi's in Bi₂Se₃ by over half."], "caution": "The crystal's structure or ground state is in some doubt; see the notes after the results.", "structure": {"cell": {"a": 4.438, "b": 23.634, "c": 4.478}, "sites": [["La", "4c", 0, 0.1394, 0.25], ["Zn", "4c", 0, 0.533, 0.25], ["Zn", "4c", 0, 0.9718, 0.25], ["Sn", "4c", 0, 0.3964, 0.25], ["Sn", "4c", 0, 0.7504, 0.25]], "relaxed_in": "r²SCAN", "starting_structure": "a guess, made by putting other elements into a known structure and scaling its cell"}, "values": {"sites": {"Sn1": {"isomer_shift_mm_per_s": 2.23, "quadrupole_splitting_mm_per_s": -1.63, "Vzz_1e21_V_per_m2": 19.7, "asymmetry": 0.07, "Vzz_axis": "along b"}, "Sn2": {"isomer_shift_mm_per_s": 2.21, "quadrupole_splitting_mm_per_s": 1.94, "Vzz_1e21_V_per_m2": -23.4, "asymmetry": 0.01, "Vzz_axis": "along b"}}, "mean_isomer_shift_mm_per_s": 2.22}, "ground_state": {"method": "r²SCAN", "program": "dft", "energy_above_hull_meV_per_atom": 76, "magnetic_order": "none"}, "notes_on_the_results": {"notes": ["By Löwdin's projections, Sn1's valence shell holds 1.53 s and 3.25 p electrons, of which the p orbital along the axis of Vzz holds 0.99 electrons, and the two across it 1.13 each on average; Sn2's valence shell holds 1.47 s and 2.65 p electrons, of which the p orbital along the axis of Vzz holds 1.08 electrons, and the two across it 0.78 each on average. These counts move charge from anions to cations, so they compare only between sites with like neighbours, and to about 0.03 electron. In our tests such counts followed large changes of a gradient, but not always those of about 10%. In a few test crystals an s electron was worth about +3.6 mm/s of shift, and a p electron −0.4.", "The remaining notes are on the crystal's structure and ground state.", "The crystal's relaxation moved far from the starting structure."]}, "run_times": {"this_property": ["r²SCAN single point with electric field gradients, 2 runs (10 atoms): 23 s (800 k-points) and 49 s (1,800 k-points) on 16 vCPUs (Intel Xeon).", "r²SCAN single point (10 atoms, 432 k-points): 96 s on 4 vCPUs (Intel Xeon).", "Together these used 26 vCPU-minutes."]}}